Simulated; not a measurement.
{"step": "C6H6* + O* → cyclo[CCHCHCHCHCH]* + OH*", "abbreviations": {"C6H6": "benzene, C6H6"}, "face": "Rh(211)", "about": "Part of a network of reactions for the thermal atomic layer deposition of Rh on itself. The slab was cut from the crystal at rev-vdW-DF2's lattice (a = 3.811 Å), and is 8.4 Å thick, with its lowest 50% of atoms held. It has (111) terraces three atoms wide, between (100) steps. In rev-vdW-DF2's tests of this slab with Cl, CO and an adatom, a finer k-mesh than the energies' moved an energy of adsorption by up to 0.02 eV (1.3%), a wider cell (where the site was the same) by 0.006 eV (0.4%), and more held layers by 0.03 eV (1.7%), where the percentages are of those energies' mean size. The clean slab has no moment in rev-vdW-DF2, but r²SCAN+rVV10 has a magnetic state that is 2 meV an atom lower, which isn't used.", "method": "Plane-wave PAW DFT in our DFT code. rev-vdW-DF2 made the structures and vibrations, from starts that learned potentials proposed, and r²SCAN+rVV10, optB88-vdW and RPBE are single points on those structures. optB88-vdW is close kin to rev-vdW-DF2, so their agreement shows little, and RPBE has no dispersion, so it binds large fragments too weakly. A star marks what is adsorbed. Each fragment is alone in its cell on a clean face, where a film that grows is crowded and rough. Energies are electronic, with no zero-point energy unless they say so. The slab is Rh72, with its lowest 36 atoms held, in a cell of 1.07 nm² by 25 Å, with a dipole correction. Its k-mesh is 2×2 shifted for structures and 3×3 for energies, which are extrapolated from a Gaussian smearing of 0.2 eV. Each energy had a search for lower electronic states. rev-vdW-DF2's also tested for a magnet, and the other methods have spin only where it found one. Wavenumbers are with the slab held still, so by the reduced mass the stretch of a bond to one of its atoms is too low, by up to about half where that atom is much the lighter. Reactants and products are each at their lowest found, and apart, from runs that aren't among those timed here. Atoms count as bonded within 1.22 times the sum of their covalent radii plus 0.1 Å, and hollows of different stacking aren't told apart.", "search": "The learned potential PET-MAD began 18 scans and 40 guesses with the bonds half made, and refined the lowest, which it also tried at 24 other places. Another learned potential climbed from 32 copies of the lowest tops. DFT tried 4 of the lowest paths, and a lower one may exist. Moves between sites and conformers are taken to be faster than the step. One calculator jumped between all these structures, which is the likely cause of any warning on its trajectory's energy.", "known_errors": ["Against 15 barriers of small molecules on Ru, Rh, Ir and NiAl, derived from measurements (three are those of functionals that match molecular beams, one of them RPBE), the mean absolute error was 0.41 eV (46% of the mean size) in rev-vdW-DF2, 0.50 (55%) in r²SCAN+rVV10, 0.35 (39%) in optB88-vdW and 0.16 (18%) in RPBE. On average rev-vdW-DF2 put the 7 from the gas 0.56 eV (77%) too low, the 5 splittings on the surface 0.29 eV (31%) too low and the 3 recombinations 0.28 eV (22%) too high. In rev-vdW-DF2, 29 differences between them of over 0.2 eV (0.87 on average) were 58% off, and 86% had the right sign. So rev-vdW-DF2 missed our pass mark (0.2 eV and 25%, with differences under 50% off and 85% right in sign). RPBE met it. Trends between faces are barely tested. No measured case had a halogen, a precursor or a large ligand, or was on Mo or a silicide.", "A random 162 steps were searched again on PET-MAD alone, about three times as hard and from another seed. In rev-vdW-DF2 its top was over 0.1 eV lower (about 14% of a typical barrier) in 24, and that much higher in 11. Only 10 of the lower ones were converged saddles that lead to the products, and those were at most 0.5 eV lower.", "As a test of the program alone, VASP made r²SCAN+rVV10 single points on the same structures for 1099 steps of smaller fragments without spin. Its barriers differed from our DFT code's by a mean 0.004 eV (0.6% of their mean size), and by at most 0.03."], "outcome": "The top is a saddle that was converged on DFT's forces, with a negative curvature along its mode. DFT relaxations from its two sides gave the structures before and after it. Those could stop at 0.05 eV/Å, so either may be a shelf and no true minimum.", "top_above_the_reactants_eV": {"rev-vdW-DF2": 1.32, "r²SCAN+rVV10": 1.31, "optB88-vdW": 1.43, "RPBE": 1.75, "range": "0.44 eV, 30% of their mean size (0.12 eV without RPBE)"}, "reaction_energy_eV": {"rev-vdW-DF2": 0.12, "r²SCAN+rVV10": -0.08, "optB88-vdW": 0.24, "RPBE": 0.49, "range": "0.57 eV, 245% of their mean size (0.32 eV without RPBE)", "signs": "differ"}, "rates": {"about": "By transition-state theory, at kT/h over the highest in free energy of the top and the two sides, with no tunnelling, diffusion or count of equivalent paths. Where two fragments meet, a constant is per site, and is to be multiplied by both coverages. The adsorbate's atoms vibrate harmonically on a rigid slab, with imaginary modes and those under 50 cm⁻¹ raised to that, which understates the entropy of what is loosely bound.", "°C": [200, 300, 400], "forward": {"rev-vdW-DF2_zero_point_change_to_the_top_eV": -0.21, "rev-vdW-DF2_prefactor_over_the_top_at_300_°C_per_s": "6.4e+12", "log10_rate_constant_per_s": {"rev-vdW-DF2": [0.9, 3.1, 4.6], "r²SCAN+rVV10": [1.1, 3.2, 4.7], "optB88-vdW": [-0.3, 2.1, 3.7], "RPBE": [-3.6, -0.7, 1.4], "range": [4.7, 3.9, 3.3], "range_without_RPBE": [1.4, 1.1, 1.0]}}, "backward": {"rev-vdW-DF2_zero_point_change_to_the_top_eV": -0.15, "rev-vdW-DF2_prefactor_over_the_top_at_300_°C_per_s": "3.6e+12", "log10_rate_constant_per_s": {"rev-vdW-DF2": [1.3, 3.3, 4.7], "r²SCAN+rVV10": [-0.6, 1.7, 3.3], "optB88-vdW": [1.4, 3.4, 4.8], "RPBE": [0.7, 2.8, 4.3], "range": [2.0, 1.7, 1.5], "range_without_RPBE": [2.0, 1.7, 1.5]}}}, "in_rev-vdW-DF2": {"apart": {"C6H6*": "C to 1 Rh (×6)", "O*": "O to 2 Rh", "cyclo[CCHCHCHCHCH]*": "C to 3 Rh; C to 1 Rh (×4); C to 2 Rh", "OH*": "O to 2 Rh"}, "along_the_path": {"before": {"eV_against_the_top_on_the_structures_mesh": -0.94, "parting_C1–H2_Å": 1.11, "forming_H2–O13_Å": 2.67, "bonded": "C to 1 Rh (×5); C to 2 Rh; O to 2 Rh"}, "top": {"eV_against_the_top_on_the_structures_mesh": 0.0, "parting_C1–H2_Å": 1.43, "forming_H2–O13_Å": 1.31, "bonded": "C to 1 Rh (×5); C to 2 Rh; O to 2 Rh"}, "after": {"eV_against_the_top_on_the_structures_mesh": -1.12, "parting_C1–H2_Å": 3.29, "forming_H2–O13_Å": 0.98, "bonded": "C to 3 Rh; C to 1 Rh (×4); C to 2 Rh; O to 2 Rh"}}, "at_the_top": {"bonds_to_the_slab_Å": {"C1–Rh(s)": [2.07], "C3–Rh(s)": [2.37], "C5–Rh(s)": [2.1], "C7–Rh(s)": [2.42, 2.45], "C9–Rh(s)": [2.1], "C11–Rh(s)": [2.36], "O13–Rh(s)": [2.01, 2.01]}, "own_bonds_Å": {"C1–C3": 1.44, "C3–C5": 1.46, "C5–C7": 1.45, "C7–C9": 1.44, "C1–C11": 1.44, "C9–C11": 1.46}, "bader_charge_e": -0.85, "bader_charges_e": {"C1": -0.22, "C3": -0.08, "C5": -0.08, "C7": -0.1, "C9": -0.08, "C11": -0.08, "O13": -0.85}, "work_function_eV": {"clean": 5.15, "with_it": 4.68}, "d_band_centre_of_the_bonded_atoms_when_clean_eV": -1.71, "largest_move_of_a_slab_atom_Å": 0.15, "wavenumbers_cm-1": "1691i 77 145 179 237 258 295 298 341 444 473 493 554 581 621 759 765 818 839 868 882 922 953 962 1085 1109 1138 1161 1254 1292 1331 1350 1364 1401 2929 2939 3015 3017 3087", "structure_Å": "C1 0.00 0.00 0.96; H2 0.87 1.07 1.34; C3 -1.42 0.20 1.11; H4 -1.77 1.24 1.27; C5 -2.28 -0.83 1.69; H6 -3.12 -0.49 2.31; C7 -1.72 -2.13 1.96; H8 -2.24 -2.79 2.65; C9 -0.32 -2.40 1.69; H10 0.19 -3.15 2.30; C11 0.50 -1.35 1.10; H12 1.58 -1.47 1.26; O13 1.70 2.08 1.47; Rh(s) 0.69 0.85 -0.79; Rh(s) -1.76 0.03 -1.23; Rh(s) -3.21 -1.76 0.05; Rh(s) -1.08 -3.49 0.05; Rh(s) 0.38 -1.72 -1.23; Rh(s) 3.09 1.67 0.08; Rh(s) 1.01 3.36 0.08"}}, "run_times": ["a search for a fragment's poses with the learned potential PET-MAD (84 atoms): 617 s on 16 vCPUs (Intel Xeon).", "a search for a step's saddles with the learned potential PET-MAD (85 atoms): 1,672 s on 16 vCPUs (Intel Xeon).", "rev-vdW-DF2 search for a saddle and its ends in our DFT code, with the learned potential PET-MAD choosing the steps, 2 runs (85 atoms): 889 to 1,834 s each on 16 vCPUs (AMD EPYC, Intel Xeon).", "rev-vdW-DF2 relaxation of a slab in our DFT code (72 atoms): 34 s on 16 vCPUs (AMD EPYC).", "rev-vdW-DF2 single point on a slab in our DFT code, with a search for lower electronic states, 3 runs (72 to 85 atoms): 25 to 1,076 s each on 16 vCPUs (AMD EPYC, Intel Xeon).", "r²SCAN+rVV10 single point on a slab in our DFT code, with a search for lower electronic states, 2 runs (72 to 85 atoms): 122 to 151 s each on 16 vCPUs (AMD EPYC).", "optB88-vdW single point on a slab in our DFT code, with a search for lower electronic states, 2 runs (72 to 85 atoms): 38 to 94 s each on 16 vCPUs (AMD EPYC, Intel Xeon).", "RPBE single point on a slab in our DFT code, with a search for lower electronic states, 2 runs (72 to 85 atoms): 29 to 84 s each on 16 vCPUs (AMD EPYC).", "searches for saddles and their ends with a learned potential, and not DFT (85 atoms): 23 s on one shared H100.", "rev-vdW-DF2 force constants of an adsorbate by finite differences in our DFT code, 3 runs (85 atoms): 504 to 1,416 s each on 16 vCPUs (AMD EPYC, Intel Xeon)."]}